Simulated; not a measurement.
{"fragment": "SiH2CH3", "formula": "SiCH5", "covered_by": "CH3*, 10 in the cell, or 7.4 a nm²", "face": "Mo₃Si(110)", "about": "Part of a network of reactions for the thermal atomic layer deposition of Mo3Si on itself. The slab was cut from the crystal at rev-vdW-DF2's lattice (a = 4.891 Å), and is 6.7 Å thick, with its lowest 44% of atoms held and Si outermost. In rev-vdW-DF2 it had the lowest surface energy of 15 endings of 5 low-index faces that aren't polar, each in its smallest cell, at chemical potentials midway between those of the film's equilibria with its two neighbouring solids. In rev-vdW-DF2's tests of this slab with Cl, CO and an adatom, a finer k-mesh than the energies' moved an energy of adsorption by up to 0.008 eV (0.5%), a wider cell (where the site was the same) by 0.005 eV (0.3%), and more held layers by 0.05 eV (3.1%), where the percentages are of those energies' mean size.", "method": "Plane-wave PAW DFT in our DFT code. rev-vdW-DF2 made the structures and vibrations, from starts that learned potentials proposed, and r²SCAN+rVV10, optB88-vdW and RPBE are single points on those structures. optB88-vdW is close kin to rev-vdW-DF2, so their agreement shows little. RPBE has no dispersion, so it binds large fragments too weakly, to the slab and to each other. A star marks what is adsorbed. Energies are electronic, with no zero-point energy unless they say so. PET-MAD ran with D3 dispersion. The slab is Mo48Si24, with its lowest 32 atoms held, in a cell of 1.35 nm² by 22.5 Å, with a dipole correction. Its k-mesh is 2×2 shifted for structures and 3×3 shifted for energies, which are extrapolated from a Gaussian smearing of 0.2 eV. Each energy had a search for lower electronic states. rev-vdW-DF2's also tested for a magnet, and the other methods have spin only where it found one. In a bond or a structure the slab's atoms are marked (s) and the layer's (l), and z is from the slab's highest atom under the layer alone. Atoms count as bonded within 1.22 times the sum of their covalent radii plus 0.1 Å, and hollows of different stacking aren't told apart. Wavenumbers are with the slab held still, so by the reduced mass the stretch of a bond to one of its atoms is too low, by up to about half where that atom is much the lighter. The layer is held still too, so the stretch of a heavy atom's bond to one of its light atoms can be several times too low. The layer's copies are spectators, and whatever the equation names is added to them. Every structure has that same count, which stay whole on the slab but are arranged anew, and its energy is taken against the layer alone, as its own search arranged it, which needn't be the lowest way. What is added can squeeze the spectators into the rest of a small cell, which can cost more than on a wide face at this coverage. Only a metal atom that is added, bare or in a complex, may bond to spectators, and not if one of its ligands is their like. Any other bond to one counts as another species, and so as another step. Whether such a layer would form, or last at a process's temperature, isn't tested here.", "the_layer_alone_in_rev-vdW-DF2": {"copies_by_their_bonds": {"C to 1 Si": 8, "C to 1 Mo": 2}}, "known_errors": ["Against 9 binding energies of H, O and small molecules on Ru, Rh and Ir, derived from measurements, the mean absolute error was 0.33 eV (29% of the mean size) in rev-vdW-DF2, 0.49 (43%) in r²SCAN+rVV10, 0.33 (29%) in optB88-vdW and 0.29 (25%) in RPBE. In rev-vdW-DF2, all of them were too strong. RPBE's error is mostly that of NH₃ and two alkanes, which it binds too weakly or not at all. In rev-vdW-DF2, 7 differences between them of over 0.2 eV (0.61 on average) were 25% off, and 100% had the right sign. So rev-vdW-DF2 missed our pass mark (0.2 eV and 25%, with differences under 50% off and 85% right in sign). Trends between faces are barely tested. No measured case had a halogen, a precursor or a large ligand, or was on Mo or a compound.", "That check is of clean faces. Among spectators only two values were checked, water's binding among O on Ru and CO's barrier to burning among O on Rh (with 0.44 of a layer, against the measured 0.5), and the mean absolute error was 0.18 eV (20% of the mean size) in rev-vdW-DF2, 0.33 (37%) in r²SCAN+rVV10, 0.18 (21%) in optB88-vdW and 0.27 (30%) in RPBE. These are too few for a pass.", "A lower arrangement may exist. A fragment that is no step's reactant has seldom had such a start.", "Of 161 random states and tops on covered faces, a search twice as long from another seed found one lower by over 0.1 eV for 29 (18%), by 1.12 eV at most, and only a higher one for 25. It found one for 1 of the 2 that had none.", "In 14 random cases with no spin in the narrower cells, VASP's r²SCAN+rVV10 gave the saddles' heights over their two ends within 0.008 eV of this program's on average (1.0% of their mean size), and 0.04 eV at worst."], "search": "The learned potential PET-MAD relaxed 64 starts, and then 32 changes to the lowest. Some were set aside, as a spectator rose out of contact with the slab (3 starts); it broke up (2 starts). Another learned potential relaxed the lowest again. DFT relaxed 2 of the proposed structures.", "reaction": "CH4(g) + SiH4(g) → SiH2CH3* + 1.5 H2(g)", "its_energy_eV": {"covered": {"rev-vdW-DF2": -0.22, "r²SCAN+rVV10": -0.3, "optB88-vdW": -0.07, "RPBE": 0.94, "range": "1.24 eV, 324% of their mean size (0.23 eV without RPBE)", "signs": "differ, but only by RPBE's"}, "clean": {"rev-vdW-DF2": -1.08, "r²SCAN+rVV10": -1.2, "optB88-vdW": -0.9, "RPBE": -0.41}}, "rise_from_the_clean_face_eV": {"rev-vdW-DF2": 0.86, "r²SCAN+rVV10": 0.9, "optB88-vdW": 0.82, "RPBE": 1.34, "range": "0.52 eV, 53% of their mean size (0.08 eV without RPBE)", "signs": "agree"}, "in_rev-vdW-DF2": {"bonded": "Si to 2 Mo and 2 Si; H to 1 Mo (×2)", "bonded_on_the_clean_face": "Si to 2 Mo and 2 Si; H to 1 Mo (×2)", "bonds_to_the_slab_Å": {"Si5–Mo(s)": [2.4, 2.52], "Si5–Si(s)": [2.57, 2.6], "H6–Mo(s)": [1.81], "H7–Mo(s)": [1.76]}, "own_bonds_Å": {"C1–H2": 1.1, "C1–H3": 1.1, "C1–H4": 1.1, "C1–Si5": 1.88, "Si5–H6": 1.73, "Si5–H7": 1.85}, "bader_charge_e": -0.29, "bader_charges_e": {"C1": -0.71, "H2": 0.03, "H3": 0.04, "H4": 0.03, "Si5": 1.2, "H6": -0.5, "H7": -0.37}, "work_function_eV": {"the_layer_alone": 4.2, "with_it": 4.02}, "wavenumbers_cm-1": "122 141 206 240 272 302 487 528 665 707 764 782 1034 1236 1399 1404 1603 1740 2957 3031 3044", "to_the_nearest_spectators_Å": ["H7–H(l) 2.27", "H6–H(l) 2.45", "H7–H(l) 2.53"], "structure_Å": "C1 0.00 0.00 3.09; H2 -0.13 0.98 3.57; H3 -0.81 -0.67 3.42; H4 0.95 -0.44 3.43; Si5 0.01 0.13 1.22; H6 -0.64 1.73 1.11; H7 0.60 -1.62 1.05; Mo(s) 0.37 -1.31 -0.67; Mo(s) -0.44 1.71 -0.69; Si(s) -2.14 -0.57 -0.06; Si(s) 2.10 1.02 0.03; H(l) 1.75 -2.98 2.45; H(l) -2.32 2.99 2.38; H(l) -1.03 -3.40 1.80"}, "run_times": ["a search for a fragment's layers with the learned potential PET-MAD (168 atoms): 8,028 s on 16 vCPUs (AMD EPYC).", "anneals by molecular dynamics, and relaxations with a learned potential, and not DFT (112 atoms): 88 s on one shared H100.", "relaxations with a learned potential, and not DFT, 2 runs (112 to 119 atoms): 1 to 2 s each on one shared H100.", "rev-vdW-DF2 relaxation of a slab in our DFT code, 7 runs (112 to 119 atoms): 105 to 276 s each on 16 vCPUs (AMD EPYC, Intel Xeon).", "rev-vdW-DF2 single point on a slab in our DFT code, with a search for lower electronic states, 3 runs (112 to 119 atoms): 39 to 417 s each on 16 vCPUs (AMD EPYC, Intel Xeon).", "a search for a fragment's poses with the learned potential PET-MAD (79 atoms): 223 s on 16 vCPUs (AMD EPYC).", "a search for a fragment's poses among spectators with the learned potential PET-MAD (119 atoms): 410 s on 16 vCPUs (AMD EPYC).", "r²SCAN+rVV10 single point on a slab in our DFT code, with a search for lower electronic states, 2 runs (112 to 119 atoms): 177 to 357 s each on 16 vCPUs (AMD EPYC, Intel Xeon).", "optB88-vdW single point on a slab in our DFT code, with a search for lower electronic states, 2 runs (112 to 119 atoms): 58 to 81 s each on 16 vCPUs (AMD EPYC).", "RPBE single point on a slab in our DFT code, with a search for lower electronic states, 2 runs (112 to 119 atoms): 38 to 65 s each on 16 vCPUs (AMD EPYC).", "rev-vdW-DF2 force constants of an adsorbate by finite differences in our DFT code, 2 runs (119 atoms): 345 to 554 s each on 16 vCPUs (Intel Xeon)."]}